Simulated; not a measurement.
{"property": "binding of a point defect to a dislocation", "host": "InP", "host_structure": "zinc-blende", "dislocation": "perfect screw dislocation", "burgers_vector": "1/2⟨110⟩, 4.18 Å long", "line": "⟨110⟩", "form": "glide set, reconstructed with a double period, which in r²SCAN lies 0.01 eV/Å above the lowest form found", "defect": "Be in place of In", "series": ["Substitutes for In, and its vacancy, at the perfect screw dislocation (glide set) in InP, by defect", "Be in place of In at the dislocations of InP, by dislocation"], "definition": "The defect's energy in the perfect crystal less that at its best place found at the core, each over the same cell without it, so that a positive value means attraction. The defect is defined by the atoms added and removed, and may take any shape. The main value has the Fermi level at the middle of each method's own gap, and on each side the charge that HSE06 makes stable there, among those found. The cores' own bands keep their filling.", "cell": "A periodic cell of 576 atoms, 16.7 Å long along the line, has two straight dislocations of opposite sign. Each lies 20 Å from the nearest other, and the cell was strained to cancel its mean stress, except along the line. They were begun undissociated, and the cell is too small for widely split partials. One dislocation takes the defect.", "method": "Plane-wave PAW DFT in our DFT code, at 0 K, with no vibrations or spin–orbit coupling. Every run has a cutoff of 330 eV (the middle of its fade, and below the program's default for many elements) and Gaussian smearing of 0.01 eV. r²SCAN relaxed the structures, at its own lattice. The values in HSE06 and a dielectric-dependent r²SCAN hybrid (10.3% exact exchange, which is 1/ε∞ in r²SCAN) are single points on those. Each supercell's energy follows our DFT code's search for lower electronic states, magnetic ones included. The reference is a perfect supercell of 576 atoms with the same length along the line. Forces are under 0.02 eV/Å, at the k-point (¼, ¼, ¼). Charged cells have Kumagai and Oba's correction, with r²SCAN's static permittivity (a mean of 12.7), and the two cells are aligned by the potential at the atoms farthest from the cores. A charge counts only where our own test finds its carriers bound to the defect, and not spread through the cell or along a core. A carrier that only a hybrid's own relaxation would trap is missed.", "search": "At the core the learned potential PET-MAD made 64 relaxations, from unlike sites and from random leaps. At each charge of the main search another learned potential relaxed 44 starts. DFT relaxed 28 structures: the lowest of those and some sites picked for their strain or bonding, and at other charges its own lowest and some with a bond opened. The perfect crystal was searched likewise, with 3 in DFT.", "known_errors": "This kind of calculation missed its small check against measurements. In Si, r²SCAN binds neutral O 44% and neutral B 90% more strongly than measured, and neutral Au 53% more weakly, though measurements average over sites. A weaker check of sites, mostly against images of nitride alloys, passed with 9 of 10: in eight cases in GaN, AlN and diamond (four from one experiment) r²SCAN puts the solute on the observed side of the core, as its size alone would, and in GaN it picks the dislocation that gathers more Al, but not the one that gathers more Mg. Binding energies in other hosts, and the charge levels, are unchecked. In 15 repeats, a cell with 1.8 times the atoms changed r²SCAN's binding by 0.025 eV (3%) on average, and by up to 0.08 eV (20%) for a charged dopant in GaAs. In 5, a longer line changed it by 0.016 eV (1%) on average. In 29 random cases, two searches from different seeds, one twice as wide and neither with exchanges of atoms, gave main values within 0.05 eV in 25. For a vacancy and an interstitial in SiC they differed by 0.6 and 0.7 eV (19 and 66%). In 6 cases the energy at some charge differed by over 0.1 eV, so the other charges and the levels are less sure. On 67 bindings in 14 semiconductors, r²SCAN in VASP differed by 0.024 eV (2%) on average, and at most by 0.18 eV (43%), for Cu in InP. That leaves out five in which VASP ended in another spin state, and those in which it gave no value. In 58 tests of r²SCAN, PBEsol and RPBE on small cells, these settings gave forces within 0.5% of those at 600 eV with the default cores.", "charge": {"at_the_core": 1, "in_the_perfect_crystal": -1}, "binding_energy_eV": {"r²SCAN": 0.53, "HSE06": 0.83, "dielectric-dependent r²SCAN hybrid": 0.68}, "agreement": "All find attraction. They span 0.30 eV, or 44% of their mean size.", "by_charge": {"+3": {"r²SCAN at the core": "3 P at 2.15–2.17 Å, 0.0 μB, but not stable while the clean core is neutral, so the core itself may hold these carriers", "r²SCAN in the perfect crystal": "not calculated"}, "+2": {"r²SCAN at the core": "3 P at 2.14–2.18 Å, 1.0 μB, but not stable while the clean core is neutral, so the core itself may hold these carriers", "r²SCAN in the perfect crystal": "not calculated"}, "+1": {"r²SCAN at the core": "3 P at 2.14–2.17 Å, 0.0 μB", "r²SCAN in the perfect crystal": "leaves holes in a band"}, "0": {"r²SCAN at the core": "3 P at 2.14–2.17 Å, 1.0 μB", "r²SCAN in the perfect crystal": "leaves holes in a band"}, "−1": {"r²SCAN at the core": "3 P at 2.15–2.17 Å, 0.0 μB", "r²SCAN in the perfect crystal": "4 P at 2.26 Å, 0.0 μB", "binding_eV": {"r²SCAN": 0.24, "HSE06": 0.22}}}, "charge_levels": {"about": "Transitions between the charges that count, in eV above the perfect crystal's valence edge, so with no shallow, hydrogen-like ones. HSE06 has only the charges that r²SCAN makes stable in or near its gap, at the core or in the crystal. The core's are given only within the window in which the clean core stays neutral, as judged by the clean array's bands and by opening a bond to trap two carriers.", "r²SCAN": {"crystal's_gap": 1.03, "in_the_perfect_crystal": "none found", "window": [0.25, 0.93], "at_the_core": {"+1/−1": 0.66}, "binding_eV_with_the_Fermi_level_at_the_window's_ends": [1.06, 0.24]}, "HSE06": {"crystal's_gap": 1.36, "in_the_perfect_crystal": "none found", "window": [0.55, 1.25], "at_the_core": {"+1/−1": 0.98}, "binding_eV_with_the_Fermi_level_at_the_window's_ends": [1.09, 0.22]}}, "by_place": {"about": "r²SCAN's binding at each unlike place that it relaxed, with the charge −1 there and in the perfect crystal.", "columns": ["x from the core's middle (Å)", "y", "the clean site's volume (% over the crystal's)", "nearest atoms", "binding (eV)"], "rows": [[-1.5, 1.0, 10.8, "3 P at 2.15–2.17 Å", 0.24], [-1.5, 1.1, 10.8, "3 P at 2.10–2.15 Å", 0.14], [2.6, 0.7, -0.2, "4 P at 2.17–2.42 Å", 0.06], [0.3, -2.8, 0.0, "4 P at 2.17–2.41 Å", 0.05], [10.0, -9.5, 0.1, "4 P at 2.26–2.27 Å", 0.0, "between the dislocations"], [-4.9, 0.8, -2.7, "4 P at 2.20–2.33 Å", -0.04], [-1.5, 1.0, 10.8, "3 P at 2.15–2.18 Å", -0.13], [-1.5, 1.0, 11.0, "3 P at 2.16–2.18 Å", -0.13]]}, "structures_in_r²SCAN": {"about": "Of the main states. Atoms are given in Å from the guest, with z along the line, and at the core y normal to {111}. The crystal's nearest neighbours are 2.56 Å apart. A Löwdin charge depends on its basis, and suits only a comparison of the two places.", "clean_core": {"period_ang": 8.35, "in_8.35_ang_of_line": {"rings_of_3_4_5_or_7_atoms": {"5": 4, "7": 8}, "atoms_without_their_four_usual_neighbours": {"In bonded to 1 In and 3 P": 2, "P bonded to 3 In and 1 P": 2}}, "shortest_and_longest_bonds_ang": {"In–P": [2.52, 2.69], "P–P": [2.26, 2.26], "In–In": [2.95, 2.95]}, "least_and_greatest_bond_angle_deg": [90, 128]}, "at_the_core": {"ang_from_the_core's_middle": 1.8, "clean_site's_Voronoi_volume_percent_over_the_crystal's": 10.8, "clean_site's_neighbours": {"In": 1, "P": 3}, "electron's_potential_energy_at_the_clean_site_over_the_far_atoms'_eV": 0.17, "nearest_atoms": "3 P at 2.14–2.17 Å", "ang_off_its_site": 1.0, "host_atoms_that_moved_over_0.3_bonds": 1, "Lowdin_charge_e": 1.35, "moment_added_to_the_cell_muB": 0.0, "charge_correction_eV": 0.06, "atoms": ["Be 0.00 0.00 0.00", "P 0.25 2.12 -0.08", "P -1.78 -0.94 0.75", "P 1.69 -1.18 -0.66", "In -3.17 -0.16 -1.37", "P 1.89 -1.28 -2.90", "In -0.96 3.14 1.98", "In -0.95 3.20 -2.07", "In 3.98 -0.32 0.57", "In 2.64 3.06 -0.59", "In 1.72 -3.72 -0.13", "P -2.02 -1.02 -3.49", "In -1.84 -3.50 1.28", "In -3.25 -0.15 2.70", "In 0.21 -0.08 -4.42", "P -3.34 2.37 -1.77", "P -0.67 -4.48 -0.73"]}, "in_the_perfect_crystal": {"nearest_atoms": "4 P at 2.26 Å", "ang_off_its_site": 0.0, "host_atoms_that_moved_over_0.3_bonds": 0, "Lowdin_charge_e": 1.37, "moment_added_to_the_cell_muB": 0.0, "charge_correction_eV": 0.05, "atoms": ["Be 0.00 0.00 0.00", "P -2.13 -0.75 0.00", "P 0.00 2.26 0.00", "P 1.07 -0.75 -1.85", "P 1.06 -0.75 1.85", "In -3.52 -0.01 -2.01", "In -1.16 3.33 -2.01", "In -3.52 -0.02 2.02", "In -1.16 3.33 2.02", "In -2.36 -3.30 0.00", "In 1.18 -3.30 -2.05", "In 2.33 3.33 0.00", "In 1.18 -3.30 2.05", "In 3.51 -0.01 -2.05", "In 3.51 -0.01 2.05", "In 0.03 -0.02 -4.07", "In 0.03 -0.02 4.07"]}}, "run_times": ["r²SCAN relaxation of the host alone in the dipole's cell, with a search for lower electronic states, in our DFT code (576 atoms): 54 s on one H200.", "a search of a defect's sites and shapes, with the learned potential PET-MAD, 2 runs (576 atoms): 134 to 230 s each on 16 vCPUs (AMD EPYC, Intel Xeon).", "r²SCAN relaxation of the defect in the dipole's cell, with a search for lower electronic states, in our DFT code, 28 runs (576 atoms): 50 to 154 s each on one H100.", "relaxations with a learned potential, and not DFT, 8 runs (576 atoms): 4 to 19 s each on one shared H100.", "r²SCAN relaxation of the host after the guest has left, in the dipole's cell, with a search for lower electronic states, in our DFT code, 6 runs (576 atoms): 56 to 91 s each on one H100.", "HSE06 single point of the defect in the dipole's cell, with a search for lower electronic states, in our DFT code, 4 runs (576 atoms): 122 to 127 s each on one H100.", "HSE06 single point of the host alone in the dipole's cell, with a search for lower electronic states, in our DFT code (576 atoms): 109 s on one H200.", "r²SCAN relaxation of carriers that the clean core traps, in the dipole's cell, with a search for lower electronic states, in our DFT code, 3 runs (576 atoms): 59 to 450 s each on one H200.", "r²SCAN relaxation of carriers that the clean core traps, in the dipole's cell, with a search for lower electronic states, in our DFT code (576 atoms): 65 s on one H100.", "HSE06 single point of carriers that the clean core traps, in the dipole's cell, with a search for lower electronic states, in our DFT code, 2 runs (576 atoms): 107 to 114 s each on one H200.", "dielectric-dependent r²SCAN hybrid single point of the defect in the dipole's cell, with a search for lower electronic states, in our DFT code (576 atoms): 165 s on one H100.", "dielectric-dependent r²SCAN hybrid single point of the host alone in the dipole's cell, with a search for lower electronic states, in our DFT code (576 atoms): 151 s on one H100.", "r²SCAN relaxation of the host alone in the perfect supercell, with a search for lower electronic states, in our DFT code (576 atoms): 46 s on one H100.", "r²SCAN relaxation of the defect in the perfect supercell, with a search for lower electronic states, in our DFT code, 3 runs (576 atoms): 55 to 106 s each on one H200.", "HSE06 single point of the defect in the perfect supercell, with a search for lower electronic states, in our DFT code (576 atoms): 114 s on one H200.", "HSE06 single point of the host alone in the perfect supercell, with a search for lower electronic states, in our DFT code (576 atoms): 111 s on one H200.", "dielectric-dependent r²SCAN hybrid single point of the defect in the perfect supercell, with a search for lower electronic states, in our DFT code (576 atoms): 148 s on one H200.", "dielectric-dependent r²SCAN hybrid single point of the host alone in the perfect supercell, with a search for lower electronic states, in our DFT code (576 atoms): 148 s on one H200."]}